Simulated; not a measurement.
{"formula": "LaPd9Bi2", "space_group": "P4/mmm", "property": "electric field gradients and quadrupole couplings", "method": {"name": "r²SCAN", "program": "our DFT code", "known_error": "In our tests on 74 crystals, 83 quadrupole couplings of various elements lay typically 10% from the measured ones, and within 25% four times in five, though small ones can be far off."}, "notes": ["The gradients are for atoms at rest. Vzz is the tensor's principal value of largest size. A coupling is the size of eQVzz/h, for the isotope's tabulated quadrupole moment Q (Stone, IAEA, INDC(NDS)-0833, 2021, and for Bi arXiv:2503.19488). A site's number counts its element's sites in the structure's order. The gradients are calculated with harder PAW data than usual, which can change the gradients at elements other than Bi by about a tenth.", "Spin–orbit coupling is left out, which can move the gradients at and beside Bi. In our tests it moved some heavy elements' by next to nothing, and Bi's in Bi₂Se₃ by over half."], "caution": "Some of these results are doubtful; see the notes after them.", "values": {"sites": {"La": {"Vzz_1e21_V_per_m2": 1.92, "asymmetry": 0.0, "isotope": "139La", "quadrupole_coupling_size_MHz": 9.58, "highest_NQR_line_MHz": 2.05}, "Pd1": {"Vzz_1e21_V_per_m2": -13.1, "asymmetry": 0.0, "isotope": "105Pd", "quadrupole_coupling_size_MHz": 209, "highest_NQR_line_MHz": 62.6}, "Pd2": {"Vzz_1e21_V_per_m2": -8.82, "asymmetry": 0.13, "isotope": "105Pd", "quadrupole_coupling_size_MHz": 141, "highest_NQR_line_MHz": 42.1}, "Pd3": {"Vzz_1e21_V_per_m2": -8.69, "asymmetry": 0.0, "isotope": "105Pd", "quadrupole_coupling_size_MHz": 139, "highest_NQR_line_MHz": 41.6}, "Pd4": {"Vzz_1e21_V_per_m2": -10.7, "asymmetry": 0.14, "isotope": "105Pd", "quadrupole_coupling_size_MHz": 170, "highest_NQR_line_MHz": 50.8}, "Bi": {"Vzz_1e21_V_per_m2": 4.0, "asymmetry": 0.0, "Vzz_axis": "along c", "isotope": "209Bi", "quadrupole_coupling_size_MHz": 40.8, "highest_NQR_line_MHz": 6.8}}}, "structure": {"cell": {"a": 4.155, "c": 12.28}, "sites": [["La", "1a", 0, 0, 0], ["Pd", "1c", 0.5, 0.5, 0], ["Pd", "2e", 0, 0.5, 0.5], ["Pd", "2h", 0.5, 0.5, 0.34], ["Pd", "4i", 0, 0.5, 0.1732], ["Bi", "2g", 0, 0, 0.3352]], "relaxed_in": "r²SCAN", "starting_structure": "a calculated one from the Alexandria database"}, "ground_state": {"method": "r²SCAN", "program": "our DFT code", "energy_above_hull_meV_per_atom": 34, "magnetic_order": "none"}, "notes_on_the_results": {"notes": ["By Löwdin's projections, Bi's p orbital along the axis of Vzz holds 0.99 electrons, and the two across it 1.02 each on average. These counts move charge from anions to cations, so they compare only between sites with like neighbours, and to about 0.03 electron. In our tests an imbalance of under 0.2 electron followed the gradient poorly.", "The gradient at Pd1, Pd2, Pd3 and Pd4 is what is left of large parts that cancel. In our repeats of gradients over 0.3 × 10²¹ V/m² that passed our other checks, our DFT code's and VASP's sizes differed by over a quarter at 3 of 36 sites of Pd and 12 of 55 of Pt.", "At La, Pd1, Pd2, Pd3 and Pd4, a coarser mesh of k-points may change the gradient by up to a quarter, or by 0.04 × 10²¹ V/m² where it is small."]}, "run_times": {"this_property": ["Our DFT code, r²SCAN single point with electric field gradients (12 atoms, 968 k-points, 800 eV cutoff): 49 s on 16 vCPUs (AMD EPYC).", "Our DFT code, r²SCAN single point with electric field gradients (12 atoms, 432 k-points, 800 eV cutoff): 1.7 min on 4 vCPUs (AMD EPYC).", "Our DFT code, r²SCAN single point (12 atoms, 432 k-points): 43 s on 4 vCPUs (AMD EPYC).", "Together these used 23 vCPU-minutes."]}}